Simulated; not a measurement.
{"formula": "TiO2", "space_group": "P4_2/mnm", "property": "a dopant's or impurity's charge states, levels and formation energy", "of": {"defect": "Ba on Ti's site"}, "series": ["Guests on Ti's site in TiO2 (P4_2/mnm)", "Ba on Ti's site in different crystals"], "results": {"r²SCAN": {"method": {"name": "r²SCAN supercell at one k-point, searched from several starting structures in PBEsol, corrected for its size, and set against HSE06's band edges, with the energies of the states that are stable or nearly so from a larger supercell of 192 atoms", "program": "VASP 6.6.1 for the supercells and the alignment of the band edges, and our DFT code for the host's permittivities, gap in HSE06 and competing phases, with our own scripts for the search, the relaxations and the size correction", "known_error": "As it's run here, against 16 measured levels of s and p elements on a site (12 in Si or Ge), this method was 0.09 eV off on average, or 7% of the gap (34% at worst), where guessing mid-gap is 31% off. That passed our mark. It gave no value for 2 more. The tests of the method as it's run here weren't blind: the calculation, and our rules for which values count, were refined after results on those cases had been seen, though nothing was fitted to them. Formation energies were checked only for 8 interstitial 3d metals in Si, and were 0.43 eV (16%) from measured ones on average, and mostly too low.", "formation_energies": "They are VASP's, all lowered by 0.16 eV, which is our DFT code's difference from it on single points at a charge of −2, each with its own elements. That is because VASP's PAW files here are lighter."}, "values": {"host_band_gap_in_HSE06_eV": 3.38, "stable_charges": [0, -2], "further_charges_may_be_stable": true, "transition_levels": [{"charges": "0/-2", "above_valence_band_eV": 1.17, "below_conduction_band_eV": 2.21}], "formation_energy_with_fermi_level_at_valence_band_top_eV": {"0": 6.6, "-2": 8.94}, "formation_energy_with_fermi_level_in_mid_gap_eV": 5.56, "growth_for_these_energies": {"favours_the_defect": "most", "chemical_potentials_from_elements_at_0_K_eV": {"Ba": -6.29, "Ti": -7.76}, "in_equilibrium_with": ["O₂ gas at 1000 K and 1 bar", "solid Ba₂Ti₉O₂₀ from the Materials Project"]}}, "bader_charges": {"method": "Bader's partition of r²SCAN's density in our DFT code, on VASP's structures and spins, in units of e. They are usually much smaller than formal charges.", "by_the_cell's_charge": {"0": {"guest": 1.58, "atom_that_it_replaces": 2.38, "nearest_neighbours": [{"element": "O", "count": 6, "mean_charge": -1.05, "in_the_perfect_crystal": -1.19}]}, "−2": {"guest": 1.55, "atom_that_it_replaces": 2.38, "nearest_neighbours": [{"element": "O", "count": 6, "mean_charge": -1.15, "in_the_perfect_crystal": -1.19}]}}}, "second_code": {"method": "Our DFT code repeated the stable states in r²SCAN as single points on VASP's structures and spins, with its own PAW files and its own energies of the elements. It then searched each for a lower electronic state, with the spin free and the atoms held. The structures, the band edges, any change in a larger supercell and any hydrogen-like estimate are taken from the first calculation, so those aren't checked.", "levels_above_valence_band": {"(0/−2)": {"VASP_eV": 1.17, "dft_eV": 1.2, "difference_as_percent_of_the_gap": 0.9}}, "formation_energy_from_the_elements_in_mid_gap": {"VASP_eV": 7.18, "dft_eV": 7.03, "difference_as_percent": -2.2}, "search_by_charge": {"0": "It found no state more than 0.05 eV lower.", "−2": "It found no state more than 0.05 eV lower."}}}, "HSE06": {"method": {"name": "HSE06 supercell at one k-point, with the atoms relaxed from where r²SCAN left them after a search in PBEsol, and corrected for its size, with r²SCAN's changes of energy in a larger supercell of 192 atoms", "program": "Our DFT code, after the semilocal runs in VASP 6.6.1, with our own scripts for the search, the relaxations and the size correction", "known_error": "As it's run here, against 18 measured levels of s and p elements on a site (13 in Si or Ge), this method was 0.08 eV off on average, or 9% of the gap (36% at worst), and mostly too high, where guessing mid-gap is 32% off. That passed our mark. The tests of the method as it's run here weren't blind: the calculation, and our rules for which values count, were refined after results on those cases had been seen, though nothing was fitted to them."}, "values": {"host_band_gap_eV": 3.42, "stable_charges": [0, -2], "further_charges_may_be_stable": true, "transition_levels": [{"charges": "0/-2", "above_valence_band_eV": 1.36, "below_conduction_band_eV": 2.06}]}}, "DD-RSH-CAM": {"method": {"name": "DD-RSH-CAM supercell at one k-point, with the atoms relaxed from where r²SCAN left them after a search in PBEsol, and corrected for its size, with r²SCAN's changes of energy in a larger supercell of 192 atoms", "program": "Our DFT code, after the semilocal runs in VASP 6.6.1, with our own scripts for the search, the relaxations and the size correction", "known_error": "As it's run here, against 16 measured levels of s and p elements on a site (13 in Si or Ge), this method was 0.10 eV off on average, or 10% of the gap (42% at worst), and mostly too high, where guessing mid-gap is 31% off. That passed our mark. It gave no value for 2 more. The tests of the method as it's run here weren't blind: the calculation, and our rules for which values count, were refined after results on those cases had been seen, though nothing was fitted to them."}, "values": {"host_band_gap_eV": 4.12, "stable_charges": [0, -2], "further_charges_may_be_stable": true, "transition_levels": [{"charges": "0/-2", "above_valence_band_eV": 1.69, "below_conduction_band_eV": 2.42}]}}}, "formation_energy_from_the_elements_in_mid_gap": {"about": "The guest comes from its element at 0 K, and any atom that it replaces returns to its own, so no compound limits their chemical potentials. The Fermi level is in the middle of HSE06's gap, and each method has its own lowest charge there. The elements have r²SCAN's structures and magnetic orders in each method, but for weak moments and moves worth under 0.05 eV, and any change that r²SCAN found in a larger supercell is added in each. Unless it's noted otherwise, the r²SCAN and rev-vdW-DF2 values are VASP's, shifted by our DFT code's difference from it on single points in r²SCAN. The HSE06 value comes from the same code and supercells as its levels, with no dispersion forces. The rev-vdW-DF2 value comes from single points in VASP on r²SCAN's structures and spins, at each charge within 0.5 eV of the lowest in r²SCAN. HSE06's and rev-vdW-DF2's formation energies haven't been checked against measurements. HSE06's value rests on elemental Ti, and a hybrid is poorly suited to a metal with partly filled d bands.", "r²SCAN": {"program": "VASP, shifted towards our DFT code", "charge": -2, "energy_eV": 7.03}, "HSE06": {"program": "our DFT code", "charge": -2, "energy_eV": 7.1, "by_charge_with_fermi_level_at_valence_band_top_eV": {"0": 7.81, "−2": 10.52}}, "rev-vdW-DF2": {"program": "VASP, shifted towards our DFT code", "charge": -2, "energy_eV": 6.32}, "agreement": {"on_the_sign": "they agree", "spread_eV": 0.78, "spread_as_percent_of_the_mean_size": 11}}, "explaining_quantities": {"about": "These are for the first supercell, and the charges that came out stable, except those whose energy is only an estimate. Each functional relaxes from the last one's structure, and stops once it's predicted to gain under 8 meV more (16 in r²SCAN, after its first step), so distances may be a few hundredths of an Å off its own minimum, or still the last one's. One k-point can split bonds that should be equal, by as much as 6% for a soft centre in a narrow gap, and so a splitting of that size doesn't show a real distortion. A guest's move off its site may be false too. Orbitals are Kohn–Sham ones at the supercell's one k-point, which misses the band edges, and count from that functional's own valence-band top with no correction for the cell's charge, so they aren't transition levels. The nearest atoms needn't all be bonded.", "host_band_edges_on_r²SCAN's_structure_with_the_mean_potentials_aligned": {"r²SCAN": {"valence_band_top_eV": 0.0, "conduction_band_bottom_eV": 2.19}, "HSE06": {"valence_band_top_eV": -0.63, "conduction_band_bottom_eV": 2.75}}, "r²SCAN": {"moments_and_shares": "within VASP's atomic spheres", "nearest_atoms_of_the_replaced_atom_Å": {"O": [1.95, 1.95, 1.95, 1.95, 1.98, 1.98]}, "by_charge": {"0": {"nearest_atoms_Å": {"O": [2.35, 2.35, 2.38, 2.45, 2.51, 2.65, 2.87, 2.91]}, "guest_off_its_site_Å": 0.64, "largest_move_of_a_host_atom_Å": 1.18, "the_cell's_moment_μB": 0, "highest_filled_orbital": {"eV": -0.18, "percent_on_the_guest": 0}, "lowest_empty_orbital": {"eV": 2.45, "percent_on_the_guest": 0}}, "-2": {"nearest_atoms_Å": {"O": [2.33, 2.35, 2.36, 2.39, 2.5, 2.52]}, "guest_off_its_site_Å": 0.38, "largest_move_of_a_host_atom_Å": 0.64, "the_cell's_moment_μB": 0, "highest_filled_orbital": {"eV": -0.17, "percent_on_the_guest": 0}, "lowest_empty_orbital": {"eV": 2.4, "percent_on_the_guest": 0}}}}, "HSE06": {"moments_and_shares": "Hirshfeld's and Voronoi's, in our DFT code", "nearest_atoms_of_the_replaced_atom_Å": {"O": [1.94, 1.94, 1.94, 1.94, 1.99, 1.99]}, "by_charge": {"0": {"nearest_atoms_Å": {"O": [2.38, 2.45, 2.51, 2.66, 2.88, 2.92]}, "guest_off_its_site_Å": 0.64, "largest_move_of_a_host_atom_Å": 1.19, "the_cell's_moment_μB": 0, "highest_filled_orbital": {"eV": -0.23, "percent_on_the_guest": 0}, "lowest_empty_orbital": {"eV": 3.66, "percent_on_the_guest": 0}}, "-2": {"nearest_atoms_Å": {"O": [2.33, 2.35, 2.35, 2.5, 2.5]}, "guest_off_its_site_Å": 0.33, "largest_move_of_a_host_atom_Å": 0.61, "the_cell's_moment_μB": 0, "highest_filled_orbital": {"eV": -0.22, "percent_on_the_guest": 0}, "lowest_empty_orbital": {"eV": 3.58, "percent_on_the_guest": 0}}}}, "DD-RSH-CAM": {"moments_and_shares": "Hirshfeld's and Voronoi's, in our DFT code", "nearest_atoms_of_the_replaced_atom_Å": {"O": [1.94, 1.94, 1.94, 1.94, 1.99, 1.99]}, "by_charge": {"0": {"nearest_atoms_Å": {"O": [2.38, 2.46, 2.49, 2.66, 2.91, 2.95]}, "guest_off_its_site_Å": 0.61, "largest_move_of_a_host_atom_Å": 1.18, "the_cell's_moment_μB": 0, "highest_filled_orbital": {"eV": -0.23, "percent_on_the_guest": 0}, "lowest_empty_orbital": {"eV": 4.35, "percent_on_the_guest": 0}}, "-2": {"nearest_atoms_Å": {"O": [2.34, 2.36, 2.36, 2.49, 2.49]}, "guest_off_its_site_Å": 0.28, "largest_move_of_a_host_atom_Å": 0.6, "the_cell's_moment_μB": 0, "highest_filled_orbital": {"eV": -0.21, "percent_on_the_guest": 0}, "lowest_empty_orbital": {"eV": 4.27, "percent_on_the_guest": 0}}}}}, "structure": {"host": {"relaxed_in": "r²SCAN", "relaxed_by": "our DFT code", "cell": {"a": 4.596, "c": 2.953}, "sites": [["Ti", "2a", 0, 0, 0], ["O", "4f", 0.3046, 0.3046, 0]], "starting_structure": "a measured one from the Crystallography Open Database"}, "defect_in_r²SCAN": {"supercell_vectors_Å": [[9.193, 0.0, -2.953], [0.0, 4.596, -8.859], [4.596, 9.193, 0.0]], "the_16_nearest_atoms_from_the_guest_by_charge_Å": {"0": [["O", -0.63, 0.62, -2.18], ["O", -1.07, -2.08, -0.3], ["O", 2.13, 1.02, -0.27], ["O", -0.48, 1.43, 1.94], ["O", 1.42, -1.38, 1.53], ["O", 1.34, -1.3, -1.87], ["O", -2.71, 0.91, -0.29], ["O", -1.03, 2.71, -0.29], ["Ti", 0.59, -0.43, 2.95], ["Ti", -2.22, 1.98, 1.15], ["O", -0.99, -1.69, 2.61], ["Ti", 0.41, -0.42, -3.23], ["Ti", -1.98, 1.92, -1.89], ["O", 1.9, 0.97, 2.68], ["Ti", -1.95, -2.79, 1.11], ["Ti", 2.82, 1.92, 1.2]], "-2": [["O", -2.04, -1.13, 0.02], ["O", 0.93, -0.72, -2.04], ["O", 0.91, -0.72, 2.06], ["O", 1.35, 1.97, 0.02], ["O", -1.16, 1.3, -1.8], ["O", -1.16, 1.3, 1.82], ["O", 1.16, -2.73, 0.01], ["O", 2.89, -0.99, 0.03], ["Ti", -0.17, 0.34, -3.07], ["Ti", -0.16, 0.35, 3.11], ["Ti", 2.19, -1.98, -1.49], ["Ti", 2.17, -2.0, 1.54], ["O", -1.61, -1.09, -2.93], ["O", -1.65, -1.07, 2.95], ["Ti", -2.56, -2.06, -1.47], ["O", 1.24, 1.75, -2.93]]}}}, "notes": {"on all the methods": ["Charges from 0 to −2 were calculated, in a supercell of 78 atoms whose images lie 9.7 Å apart. There, at one mean-value k-point, away from Γ, VASP relaxed 38 defect structures with PBEsol, and then, with r²SCAN, the best at each charge that the defect held. A relaxation stops, often at its first step in the second functional, once it is predicted to gain under 4 meV more in the first or 8 meV in the second (16 after its first step), and that gain is counted. One that runs out of steps may have up to 50 meV left. The size correction (after Kumagai and Oba) uses a static permittivity of over 200. Of the structures in PBEsol, 24 began from random distortions, at charges of 0 and −2, and ten of these came to no usable end. Where PBEsol left other forms near the best there, the lowest few were relaxed in r²SCAN too. That stage, with its finds carried to nearby charges, lowered the first supercell's own state by 0.07 eV at 0. Since the first supercell's size can decide between close structures, one more of them, at a charge of −2, was relaxed in r²SCAN in a larger one too. No clearly lower state came of that.", "No run was made at a positive charge, since the search stops where PBEsol shows no level of the defect's own for more holes, so such a state isn't ruled out.", "This Ba has no valence electron left to give once the defect's charge is −2, so at 0 the further holes are on the host's atoms.", "Only the nearest neighbours are listed, so longer bonds may be left out.", "Every value leaves out spin–orbit coupling, which in r²SCAN hardly changes the host's gap.", "The host was relaxed with its symmetry kept. On a coarser k-mesh that both codes took, VASP's gap with the supercell's PAW files differs from our DFT code's in HSE06 by −0.077 eV (−2.3%), and in DD-RSH-CAM by −0.083 eV (−2.1%). The conduction-band bottom is set by our DFT code's gap, so depths below it from VASP's cells would change by as much against VASP's own.", "DD-RSH-CAM's share of exact exchange comes from the electronic permittivity in r²SCAN, and wasn't made self-consistent. Fitted to the screening in the random-phase approximation on r²SCAN's bands, its inverse range is 1.44 Å⁻¹.", "The search can still miss a lower structure. In 91 settled defects of a random sample, twelve further random starting structures at each charge that they held lowered the least energy at some Fermi level by over 0.1 eV in 11, in r²SCAN's first supercell. The median of those falls was 0.4 eV (17% of the gap), and the largest 1.9 eV. Counting unstable charges too, 27 of 424 states fell by over 0.1 eV. This record's values include no such further random structures.", "At a charge of 0, the stage with random starts replaced the search's earlier state, for a gain of under 0.5 eV. That earlier state didn't go on to any larger supercell or hybrid, where it could be the lower. ", "To scale any error here, 0.1 eV is 3% of this crystal's gap in HSE06. The tests and other runs of ours that the methods' notes cite mostly used earlier builds of the programs."], "on r²SCAN": ["Aligned by the mean electrostatic potential, HSE06's valence-band top lies 0.63 eV below r²SCAN's, and its conduction-band bottom 0.56 eV above r²SCAN's, whose gap is 2.19 eV with the supercell's settings. Unless it is said below, a deep level stays put while those edges move, so its depth changes by that edge's shift.", "With r²SCAN, VASP also relaxed the states that are stable or nearly so in a larger supercell, of 192 atoms whose images lie 13.0 Å apart, and corrected them likewise. That changed their energies by +0.03 eV at 0 and +0.10 eV at −2. The results include those changes, while the structures are the first cell's. Any other charge takes the change of the nearest one that was repeated. Counting from the valence-band top, the first cell alone gave (0/−2) at 1.13 eV.", "The level (0/−2) takes more than one electron at once (negative U), and there the charge −1 lies 0.76 eV higher with its hole self-trapped (and its self-interaction taken out).", "At a charge of −2, it has 6 O at 2.33 to 2.52 Å, where Ti had 6 O at 1.95 to 1.98 Å, and lies 0.4 Å off the site. At a charge of 0, it has 6 O at 2.35 to 2.65 Å, where Ti had 6 O at 1.95 to 1.98 Å, and lies 0.6 Å off the site, and one O atom has moved 1.2 Å away from the defect's site, and two O have formed a bond of 1.45 Å.", "These further numbers aren't settled. The distortion that traps the hole costs 1.07 eV, so that its light would peak at 1.90 eV.", "With the Fermi level at the valence-band top, the formation energy is 8.53 eV at a charge of −1. By these runs that charge is never stable.", "O₂ is taken as no richer than at 1000 K and 1 bar, and all else is at 0 K.", "The supercell's shape and volume were held, and the strain around this Ba reaches its images, so the formation energies may be too high or too low.", "In such a compound of Ti, HSE06's gap may be too wide as well as too narrow, and the levels' depths err with it. The edges' error also passes into the formation energies of charged states, and of those with a shallow or localised carrier.", "The chemical potentials rest on energies at 0 K in r²SCAN, by our DFT code, of the elements, the host and any competing phases, each relaxed within its symmetry and searched for lower magnetic states in small cells. Those phases were picked from lists of known and predicted crystals by earlier calculations and learned potentials' estimates, so one may have been missed. Unmeasured cells that seem to be only the host with a little of the guest weren't counted.", "The potentials depend on a compound of which our lists have no measured structure. If it isn't really so stable, the defect would usually cost less.", "By these energies, which may misrank them, this crystal lies at least 14 meV per atom above another form of its formula. Competing phases that are at least four fifths that formula were raised by as much for that part of their atoms, or that difference would count many times over.", "Between the charges 0 and −2 this Ba's Bader charge changes by only 0.03 e, so the carriers that make that difference probably lie mostly on the host's atoms."], "on HSE06": ["Our DFT code then relaxed the perfect cell and three of the defect's structures in HSE06, on the same lattice. The perfect cell's atoms moved by up to 0.02 Å, which gained 0.06 eV, and the defect's structures were given the same moves beforehand. The valence-band top and the gap of 3.42 eV are HSE06's by our DFT code for the crystal's own cell, whose atoms were relaxed likewise, but on a k-mesh and with its symmetry kept. That widened the gap by 0.04 eV.", "At each structure's end our DFT code searched for a lower electronic state, with the net spin free. The atoms were held in that search, so it can miss a state that is lower only once they have moved. For the states that count it found none more than 0.03 eV lower.", "With r²SCAN, VASP also relaxed the states that are stable or nearly so in a larger supercell, of 192 atoms whose images lie 13.0 Å apart, and corrected them likewise. That changed their energies by +0.03 eV at 0 and +0.10 eV at −2. HSE06 wasn't run in that cell, and its energies at those charges are given the same changes. Any other charge takes the change of the nearest one that was repeated.", "As the Fermi level rises through the gap, the defect's charge goes from 0 to −2. (0/−2) lies 1.36 eV above the valence-band top and 2.06 eV below the conduction-band bottom. It takes more than one electron at once (negative U), and there the charge −1 lies 0.67 eV higher. No positive state was found to be stable in the gap.", "Counting from the valence-band top, the study from r²SCAN's energies, in HSE06's gap of 3.38 eV on r²SCAN's structure, has (0/−2) at 1.17 eV.", "At a charge of −2, it has 6 O at 2.33 to 2.50 Å, where Ti had 6 O at 1.94 to 1.99 Å, and lies 0.3 Å off the site.", "The defect's own relaxation in HSE06 gained 0.14 eV at 0, 0.12 eV at −1 and 0.07 eV at −2.", "In such a compound of Ti, HSE06's gap may be too wide as well as too narrow, and the levels' depths err with it."], "on DD-RSH-CAM": ["Our DFT code then relaxed the perfect cell and three of the defect's structures in DD-RSH-CAM, on the same lattice. The perfect cell's atoms moved by up to 0.02 Å, which gained 0.12 eV, and the defect's structures were given the same moves beforehand. The valence-band top and the gap of 4.12 eV are DD-RSH-CAM's by our DFT code for the crystal's own cell, whose atoms were relaxed likewise, but on a k-mesh and with its symmetry kept. That widened the gap by 0.07 eV. DD-RSH-CAM's share of exact exchange falls from 100% at short range to 14% at long range, which is the inverse of the crystal's electronic permittivity, and is half way between at 0.3 Å. Where a band edge is made of d levels whose shell isn't full, DD-RSH-CAM's gap can be far too wide: by 1 to 3 eV in the monoxides from MnO to NiO (Liu et al., 2020, J. Phys.: Condens. Matter 32, 015502). In our tests it is 0.7 eV too wide in TiO₂, whose shell is empty, and in LiCoO₂, whose cobalt has no moment, it is 6.5 eV where HSE06 gives 4.2.", "At each structure's end our DFT code searched for a lower electronic state, with the net spin free. The atoms were held in that search, so it can miss a state that is lower only once they have moved. For the states that count it found none more than 0.03 eV lower.", "With r²SCAN, VASP also relaxed the states that are stable or nearly so in a larger supercell, of 192 atoms whose images lie 13.0 Å apart, and corrected them likewise. That changed their energies by +0.03 eV at 0 and +0.10 eV at −2. DD-RSH-CAM wasn't run in that cell, and its energies at those charges are given the same changes. Any other charge takes the change of the nearest one that was repeated.", "As the Fermi level rises through the gap, the defect's charge goes from 0 to −2. (0/−2) lies 1.69 eV above the valence-band top and 2.42 eV below the conduction-band bottom. It takes more than one electron at once (negative U), and there the charge −1 lies 0.52 eV higher. No positive state was found to be stable in the gap.", "Counting from the valence-band top, the study from r²SCAN's energies, in HSE06's gap of 3.4 eV, has (0/−2) at 1.17 eV. That puts (0/−2) 2.21 eV below HSE06's conduction-band bottom.", "At a charge of −2, it has 6 O at 2.34 to 2.49 Å, where Ti had 6 O at 1.94 to 2.00 Å, and lies 0.3 Å off the site.", "The defect's own relaxation in DD-RSH-CAM gained 0.19 eV at 0, 0.16 eV at −1 and 0.11 eV at −2."]}, "run_times": ["HSE06 single point, with a search for lower states, in our DFT code (78 atoms): 280 s on 8 vCPUs (AMD EPYC).", "HSE06 relaxation, with a search for lower states, in our DFT code (78 atoms): 139 s on 8 vCPUs (AMD EPYC).", "HSE06 band edges of the host in our DFT code (6 atoms): 11 s on 16 vCPUs (AMD EPYC).", "HSE06 relaxation of the host's own cell in our DFT code (6 atoms): 34 s on 8 vCPUs (Intel Xeon).", "HSE06 band edges of the host in our DFT code (6 atoms): 11 s on 8 vCPUs (AMD EPYC).", "HSE06 relaxation, with a search for lower states, in our DFT code, 3 runs (78 atoms): 18 to 36 s each on one H200.", "DD-RSH-CAM single point, with a search for lower states, in our DFT code (78 atoms): 417 s on 8 vCPUs (AMD EPYC).", "DD-RSH-CAM relaxation, with a search for lower states, in our DFT code (78 atoms): 310 s on 8 vCPUs (AMD EPYC).", "DD-RSH-CAM band edges of the host in our DFT code (6 atoms): 13 s on 16 vCPUs (AMD EPYC).", "DD-RSH-CAM relaxation of the host's own cell in our DFT code (6 atoms): 21 s on 8 vCPUs (AMD EPYC).", "DD-RSH-CAM band edges of the host in our DFT code (6 atoms): 43 s on 8 vCPUs (Intel Xeon).", "DD-RSH-CAM relaxation, with a search for lower states, in our DFT code, 3 runs (78 atoms): 35 to 44 s each on one H200.", "HSE06 single point of a reference in our DFT code, 2 runs (1 to 2 atoms): 19 to 37 s each on 8 vCPUs (AMD EPYC).", "r²SCAN single point, with a search for lower states, in our DFT code, 3 runs (78 atoms): 48 to 94 s each on 8 vCPUs (AMD EPYC, Intel Xeon).", "r²SCAN single point of a reference in our DFT code, 2 runs (1 to 2 atoms): 2 to 6 s each on 8 vCPUs (AMD EPYC)."]}